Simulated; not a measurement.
{"material": "I4/mmm ZrAl₃(001) on I4/mcm W₂B(001)", "family": "joints between two conductors", "design": {"substrate": "W2B", "film": "ZrAl3", "fit": 1}, "method": "One abrupt interface between two stoichiometric slabs in vacuum, at 0 K, with the film strained to the substrate. Indices are on the axes of each space group's standard setting. Each crystal was relaxed beforehand in r²SCAN+rVV10 in VASP. The learned potential PET-MAD ranked its faces and endings, and with D3 chose the arrangement, and but for magnetic metals and some other magnets set the film's thinning and inner displacements and each slab's far face, which DFT holds as they are. r²SCAN+rVV10 in our DFT code (PAW, 480 eV, dipole correction) relaxed up to 6 Å on each side of the interface, and the same atoms of each slab alone, for up to three pairs of endings. The values are those of the pair with the highest work of separation less the cost of its two cuts, which is the potential's less what the bare slabs gain in DFT.", "check_against_measurements": {"summary": "The works were compared with published values for 30 pairs. The 6 pairs of solid elements, whose values rest on estimated surface energies, were 0.27 J/m² off (root mean square), but the 24 of a metal on a carbide, nitride or boride, mostly measured as liquid drops and then raised by 28% (the median by which the solid metals' calculated surface energies exceed their liquids' measured surface tensions), were 1.3 J/m² too high on average, and their differences hardly beat predicting none (1.15 against 1.26 J/m²). The work functions of 41 faces, nearly all of elements, were 0.31 eV off, and 0.11 eV too low on average. Works between other compounds, and the distance, are unchecked. About a fifth of the library was added after this comparison: most of its magnets, ordered alloys and semimetals, every crystal of over 24 atoms, and those with Pr, Nd or a noble gas.", "properties": {"work of separation": {"bar": "missed, with an error in a change of 1.18 J/m², against a bar of 0.45 and 1.44 for predicting no change", "least_change_taken_as_resolved": "1.45 J/m²"}, "contact potential": {"bar": "missed, with an error in a change of 0.41 eV, against a bar of 0.30 and 0.82 for predicting no change", "least_change_taken_as_resolved": "0.45 eV"}}}, "warnings": ["Nothing tests how far the two crystals would react in time, or whether this interface could be grown. Other faces, endings or oxygen contents can give very different values."], "substrate": {"formula": "W2B", "space_group": "I4/mcm", "lattice_lengths_A": [5.542, 5.542, 4.753], "face": "(001)", "cells_in_the_ending": 1, "outer_planes_before_relaxing": "W₄, B₂ at 1.2 Å, W₄ at 2.4 Å", "on_the_relaxed_bare_face": "each element's outermost atom lies at a depth of 0.0 Å for W and 0.8 Å for B", "bare_work_function_eV": 5.16}, "film": {"formula": "ZrAl3", "space_group": "I4/mmm", "lattice_lengths_A": [3.994, 3.994, 17.179], "face": "(001)", "cells_in_the_ending": 1, "outer_planes_before_relaxing": "Al₂, ZrAl at 2.2 Å", "on_the_relaxed_bare_face": "each element's outermost atom lies at a depth of 0.0 Å for Al and 2.2 Å for Zr", "note": "The lattice lengths are the unstrained crystal's, and the bare levels the strained film's.", "bare_work_function_eV": 4.2}, "fit": "2 cells of ZrAl₃(001) on 1 of W₂B(001), with [110] along [010], in 30.7 Å² and 62 atoms; the film is strained by −1.9% and −1.9% in the plane and +1.2% along its normal", "values": {"work_of_separation_J_per_m2": 4.9, "shortest_distance_across_A": 2.61, "contact_potential_eV": -0.95}, "standard_errors": {}, "definitions": {"work_of_separation_J_per_m2": "The energy to part the interface into two relaxed slabs, with the film still strained.", "shortest_distance_across_A": "The shortest distance between an atom of the substrate and one of the film.", "contact_potential_eV": "The film's work function less the substrate's, on the bare faces that join."}, "search": ["the learned potential PET-MAD, with D3's dispersion, relaxed 48 placings of 6 pairs of endings, and has a work of separation of 5.28 J/m² for this one", "W₂B ends, before relaxing and in one cell of its face, in W₄, B₂ at 1.2 Å, W₄ at 2.4 Å", "ZrAl₃ ends, before relaxing and in one cell of its face, in Al₂, ZrAl at 2.2 Å"], "other_endings": ["in the same DFT with ZrAl₃ ending in ZrAl, Al₂ at 2.2 Å, which ranks 0.35 J/m² behind: contact potential −0.88 eV and work of separation 4.53 J/m², with a bare work function of 4.28 eV for ZrAl₃ and Al–W nearest across (its joined cell's furthest atom, of W, moved 0.16 Å)", "in the same DFT with W₂B ending in B, W₄ at 1.2 Å, B₂ at 2.4 Å (the cut goes through a plane of B₂, and leaves it partly filled, with B), which ranks 0.86 J/m² behind: contact potential −0.92 eV and work of separation 4.09 J/m², with a bare work function of 5.12 eV for W₂B and Al–B nearest across (its joined cell's furthest atom, of Al, moved 0.54 Å)"], "bonding": "shortest distance across 2.61 Å (Al–W, the film's atom first); contacts within 1.17 times their covalent radii and 0.7 Å of both atoms' shortest: Al–W 52.1 per nm² at 2.61–3.26 Å", "structure": {"cell_A": [[5.542, 0.0, 0.0], [0.0, 5.542, 0.0], [0.0, 0.0, 40.32]], "symbols": "B B W W W W B B W W W W B B W W W W B B W W W W B B W W W W Al Zr Al Al Zr Al Al Al Al Zr Al Al Zr Al Al Al Al Zr Al Al Zr Al Al Al Al Zr Al Al Zr Al Al Al", "substrate_atoms": 30, "positions_from_the_learned_potential_A": [[2.77, 2.77, 6.52], [0.0, 0.0, 6.52], [1.82, 0.95, 7.24], [3.73, 4.59, 7.24], [4.59, 1.82, 7.24], [0.96, 3.72, 7.24], [0.0, 5.54, 8.45], [2.77, 2.77, 8.45], [4.59, 3.72, 9.59], [0.95, 1.82, 9.6], [1.82, 4.59, 9.6], [3.72, 0.95, 9.6], [2.77, 2.77, 10.82], [0.0, 5.54, 10.82], [1.83, 0.93, 11.97], [3.71, 4.6, 11.97], [4.6, 1.83, 11.97], [0.94, 3.71, 11.97], [5.54, 5.54, 13.15], [2.77, 2.77, 13.14], [4.62, 3.69, 14.34], [0.92, 1.85, 14.34], [1.84, 4.61, 14.34], [3.7, 0.93, 14.34], [2.77, 2.77, 15.47], [5.54, 5.54, 15.46], [1.74, 1.03, 16.69], [3.79, 4.52, 16.68], [4.52, 1.74, 16.7], [1.02, 3.79, 16.71], [4.15, 1.38, 33.8], [4.15, 4.15, 33.66], [5.54, 5.54, 31.69], [2.77, 5.54, 31.69], [4.16, 4.15, 29.65], [4.16, 1.38, 29.49], [5.54, 5.54, 27.38], [2.77, 5.54, 27.37], [4.15, 4.15, 25.2], [4.16, 1.38, 25.11], [2.77, 5.54, 23.05], [5.54, 5.54, 23.05], [4.17, 1.39, 20.98], [4.14, 4.16, 20.94], [2.76, 5.54, 18.84], [5.54, 5.54, 18.65], [1.38, 4.15, 33.8], [1.38, 1.38, 33.66], [2.77, 2.77, 31.69], [5.54, 2.77, 31.69], [1.39, 1.38, 29.65], [1.38, 4.15, 29.49], [2.77, 2.77, 27.38], [0.0, 2.77, 27.37], [1.38, 1.38, 25.2], [1.38, 4.15, 25.11], [5.54, 2.77, 23.05], [2.77, 2.76, 23.05], [1.37, 4.14, 20.98], [1.39, 1.37, 20.94], [5.54, 2.77, 18.88], [2.77, 2.77, 18.65]], "relaxed_positions_A": [[2.77, 2.77, 6.52], [0.0, 0.0, 6.52], [1.82, 0.95, 7.24], [3.73, 4.59, 7.24], [4.59, 1.82, 7.24], [0.96, 3.72, 7.24], [0.0, 5.54, 8.45], [2.77, 2.77, 8.45], [4.59, 3.72, 9.59], [0.95, 1.82, 9.6], [1.82, 4.59, 9.6], [3.72, 0.95, 9.6], [2.77, 2.77, 10.82], [0.0, 5.54, 10.82], [1.83, 0.94, 11.98], [3.71, 4.6, 11.98], [4.6, 1.83, 11.98], [0.94, 3.71, 11.98], [5.54, 5.54, 13.17], [2.77, 2.77, 13.17], [4.61, 3.7, 14.36], [0.93, 1.84, 14.36], [1.84, 4.61, 14.38], [3.7, 0.93, 14.38], [2.77, 2.77, 15.54], [5.54, 5.54, 15.54], [1.72, 1.05, 16.71], [3.83, 4.49, 16.71], [4.49, 1.72, 16.74], [1.05, 3.82, 16.74], [4.15, 1.38, 33.83], [4.15, 4.15, 33.69], [5.54, 5.54, 31.72], [2.77, 5.54, 31.72], [4.16, 4.15, 29.68], [4.15, 1.38, 29.52], [5.54, 5.54, 27.41], [2.77, 5.54, 27.4], [4.15, 4.15, 25.23], [4.15, 1.38, 25.14], [2.77, 5.54, 23.08], [5.54, 5.54, 23.08], [4.17, 1.4, 21.01], [4.14, 4.17, 20.93], [2.77, 5.54, 18.85], [5.54, 5.54, 18.68], [1.38, 4.16, 33.83], [1.38, 1.38, 33.69], [2.77, 2.77, 31.72], [5.54, 2.77, 31.72], [1.38, 1.38, 29.68], [1.38, 4.15, 29.52], [2.77, 2.77, 27.41], [-0.0, 2.77, 27.4], [1.38, 1.38, 25.23], [1.38, 4.15, 25.14], [5.54, 2.77, 23.08], [2.77, 2.77, 23.08], [1.37, 4.14, 21.01], [1.4, 1.37, 20.93], [5.54, 2.77, 18.89], [2.77, 2.77, 18.68]], "largest_force_eV_per_A": 0.023}, "run_times": ["structure search with the learned potential PET-MAD and D3 (62 atoms): 126 s on 16 vCPUs (Intel Xeon).", "r²SCAN+rVV10 relaxation of a slab in our DFT code, 7 runs (30 to 62 atoms): 26 to 209 s each on 16 vCPUs (AMD EPYC, Intel Xeon).", "r²SCAN+rVV10 single point of a slab in our DFT code, 7 runs (30 to 62 atoms): 17 to 266 s each on 16 vCPUs (AMD EPYC, Intel Xeon)."]}